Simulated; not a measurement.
{"material": "YZn on ZnSe(110)", "family": "metallic compounds on III–V and II–VI semiconductors", "design": {"semiconductor": "ZnSe", "face": "(110)", "contact": "YZn"}, "name": "YZn on ZnSe(110)", "semiconductor": "ZnSe", "semiconductor_face": "(110)", "contact": "YZn", "contact_structure": "relaxed from COD 1541248", "contact_space_group": "Pm-3m", "spin": "none, so any magnetic order is left out", "terminating_element": null, "segregated_element": null, "method": "Periodic cells of alternating semiconductor and contact, each with two interfaces and its own orientation of the contact, which takes the strain. The learned potential PET-MAD chose each cell's endings and arrangement. Our DFT code then relaxed all but the semiconductor's middle in r²SCAN (PAW, 480 eV). A barrier joins r²SCAN's Fermi level to the bulk's HSE06 band edges through the electrostatic potential in that middle, with spin–orbit coupling in the valence edge. It and the interface energy are means of the cell's two interfaces. The interface energy is against the bulk semiconductor and the strained contact, whose strain energy is the learned potential's, at the chemical potentials given, which are in the middle of any range that is left free, and against the pure element for any added atoms. That with no reservoir has each cell at the potentials that favour it least, of those that the two crystals allow. A relaxation has settled once its forces are under 0.12 eV/Å and the next step promises under 0.03 eV, or once they are under 0.35 eV/Å and two steps have gained under 0.03 eV.", "check_against_measurements": {"summary": "This method failed its comparison with measurements on such contacts. Against 47 published barriers of cleanly laid contacts on III–V crystals, nearly all pure metals and two on an antimony-covered face, it was 0.30 eV off (root mean square), and 0.19 eV too low on average. The difference between two contacts on one crystal was 0.22 eV off, which is worse than the 0.17 eV of predicting none, though the difference between two semiconductors under one metal did beat that. These compounds, the ordered alloys and interface energies are unchecked. So these values are this method's, and aren't known to be a real contact's.", "properties": {}}, "notes": ["every interface is clean and at 0 K; the search lets the outer 3 to 4 Å of each crystal mix, which for a reactive metal can take up most or all of the contact, as that may be only 11 Å thick", "the search is short and can miss the lowest arrangement, and the barriers have no image lowering or band bending", "the k-mesh is shifted to leave out the zone's centre, so states at a band's very edge aren't sampled; a negative barrier means that the Fermi level lies in the band, and its size is rough", "VASP supplied the band edges' small steps from the k-mesh to the true extrema, and the spin–orbit shift", "the comparison with measurements above has no II–VI crystal; in a separate one, electron barriers on ZnS, ZnTe and CdTe were nearly 0.4 eV too low"], "caution": "Some of these results are doubtful; see the notes after them.", "electron_barrier_eV": 0.15, "hole_barrier_eV": 2.14, "hse06_band_gap_eV": 2.29, "interface_energy_J_per_m2": -1.15, "interface_energy_with_no_reservoir_J_per_m2": -0.77, "values_are": "means over the cells", "cells_without_a_result": 0, "barrier_standard_error_eV": 0.24, "barrier_standard_error_is": "from the difference between a cell's two interfaces", "chemical_potentials_against_the_elements_eV": {"Zn": -0.41, "Se": -1.3, "Y": -0.41}, "cells": [{"contact_face": "(110)", "contact_strains_percent": [-2.7, -2.7], "area_angstrom2": 68.1, "formula": "Se42Y25Zn59", "electron_barrier_eV": 0.15, "hole_barrier_eV": 2.14, "interface_energy_J_per_m2": -1.15, "rough_electron_barriers_at_the_semiconductors_upper_and_lower_faces_from_the_field_in_its_middle_eV": [-0.09, 0.4], "k_mesh": [4, 4, 1], "largest_force_eV_per_angstrom": 0.082, "relaxation_settled": true, "thickest_mixed_layer_angstrom": 3.1, "contact_atoms": 49, "contact_atoms_over_3.6_angstrom_from_the_semiconductors": 21, "structure_from_the_learned_potential": {"lattice_angstrom": [[4.007, 5.667, 0.0], [-8.015, 5.667, 0.0], [-0.049, -4.313, 42.36]], "species": ["Zn", "Zn", "Zn", "Y", "Y", "Zn", "Y", "Y", "Zn", "Zn", "Zn", "Zn", "Zn", "Se", "Y", "Se", "Y", "Y", "Y", "Se", "Se", "Se", "Se", "Se", "Zn", "Se", "Zn", "Zn", "Zn", "Zn", "Zn", "Se", "Se", "Se", "Se", "Se", "Se", "Zn", "Zn", "Zn", "Se", "Se", "Se", "Zn", "Zn", "Zn", "Se", "Se", "Se", "Zn", "Zn", "Zn", "Se", "Se", "Se", "Zn", "Zn", "Zn", "Se", "Se", "Se", "Zn", "Zn", "Zn", "Se", "Se", "Se", "Zn", "Zn", "Zn", "Se", "Se", "Se", "Zn", "Zn", "Zn", "Se", "Se", "Se", "Zn", "Zn", "Zn", "Zn", "Zn", "Zn", "Se", "Se", "Se", "Se", "Se", "Se", "Y", "Y", "Y", "Se", "Y", "Y", "Zn", "Zn", "Zn", "Zn", "Zn", "Y", "Zn", "Y", "Zn", "Y", "Zn", "Y", "Zn", "Y", "Zn", "Y", "Zn", "Y", "Zn", "Y", "Zn", "Y", "Zn", "Y", "Zn", "Y", "Zn", "Y", "Zn"], "cartesian_positions_angstrom": [[-4.72, 3.621, -17.608], [1.295, 3.639, -17.672], [2.854, 5.859, -17.693], [-3.764, 8.953, -17.374], [-0.096, 6.114, -17.25], [-3.272, 5.897, -17.402], [-1.566, 3.004, -16.619], [-6.381, 6.508, -16.582], [-1.645, 7.961, -15.644], [-4.592, 4.701, -15.143], [-2.16, 5.442, -15.032], [-3.968, 7.264, -14.871], [-3.104, 9.79, -14.724], [0.758, 7.26, -14.702], [1.87, 4.457, -14.536], [0.279, 2.083, -14.359], [-5.938, 6.165, -12.773], [-1.782, 3.024, -12.686], [-1.706, 7.641, -12.628], [-3.975, 9.867, -12.262], [-0.09, 5.12, -12.272], [-4.15, 4.184, -11.826], [2.095, 7.195, -10.154], [-6.037, 7.114, -10.116], [-4.02, 11.294, -10.082], [-2.083, 7.067, -9.911], [0.055, 5.802, -9.921], [-4.074, 5.661, -9.787], [-1.947, 2.813, -8.027], [-6.017, 8.5, -8.0], [-2.05, 8.531, -7.952], [-4.039, 9.934, -8.063], [0.028, 4.27, -8.044], [-4.004, 4.169, -7.931], [-2.004, 7.084, -6.011], [-6.011, 7.084, -6.011], [-2.004, 1.417, -6.011], [-4.007, 5.667, -6.011], [-8.014, 5.667, -6.011], [0.0, 5.667, -6.011], [-4.007, 4.25, -4.007], [-4.007, 9.918, -4.007], [0.0, 4.25, -4.007], [-2.004, 8.501, -4.007], [-6.011, 8.501, -4.007], [-2.004, 2.834, -4.007], [-2.004, 7.084, -2.004], [-6.011, 7.084, -2.004], [-2.004, 1.417, -2.004], [-4.007, 5.667, -2.004], [-8.014, 5.667, -2.004], [0.0, 5.667, -2.004], [-4.007, 4.25, 0.0], [-4.007, 9.918, 0.0], [0.0, 4.25, 0.0], [-2.004, 8.501, 0.0], [-6.011, 8.501, 0.0], [-2.004, 2.834, 0.0], [-2.004, 7.084, 2.004], [-6.011, 7.084, 2.004], [-2.004, 1.417, 2.004], [-4.007, 5.667, 2.004], [-8.014, 5.667, 2.004], [0.0, 5.667, 2.004], [-4.007, 4.25, 4.007], [-4.007, 9.918, 4.007], [0.0, 4.25, 4.007], [-2.004, 8.501, 4.007], [-6.011, 8.501, 4.007], [-2.004, 2.834, 4.007], [-2.004, 7.084, 6.011], [-6.011, 7.084, 6.011], [-2.004, 1.417, 6.011], [-4.007, 5.667, 6.011], [-8.014, 5.667, 6.011], [0.0, 5.667, 6.011], [-4.008, 4.204, 7.982], [-4.006, 9.86, 7.986], [0.004, 4.226, 8.019], [-1.994, 2.815, 7.998], [-1.996, 8.457, 8.018], [-6.02, 8.454, 8.024], [-3.984, 11.307, 9.863], [-4.015, 5.564, 9.922], [0.017, 5.609, 9.967], [1.98, 7.153, 10.106], [-1.982, 7.133, 10.138], [-6.013, 7.16, 10.128], [-4.059, 4.584, 12.177], [-4.005, 10.254, 12.146], [0.099, 4.599, 12.243], [-3.857, 7.446, 12.351], [-0.241, 1.801, 12.35], [-0.11, 7.465, 12.682], [-6.05, 7.276, 14.0], [-2.02, 4.611, 14.167], [2.206, 4.495, 14.362], [-2.508, 9.77, 14.372], [-2.097, 1.749, 14.775], [-2.198, 7.308, 14.84], [-0.298, 8.844, 15.483], [0.168, 2.621, 15.49], [-5.671, 6.378, 16.649], [3.242, 6.009, 16.816], [0.12, 6.344, 16.956], [-2.778, 5.954, 17.097], [-3.233, 8.961, 17.106], [1.64, 3.642, 17.396], [-1.526, 3.222, 17.532], [-4.392, 3.82, 17.789], [0.606, 2.238, 20.03], [-0.046, 5.076, 19.561], [-2.97, 5.082, 19.93], [-4.543, 7.515, 19.425], [3.003, 4.92, 19.668], [-2.569, 1.761, 19.812], [-1.432, 7.999, 20.12], [-6.049, 5.151, 19.311], [-5.447, 5.718, 22.089], [1.23, 2.869, 22.862], [-1.897, 3.187, 22.428], [-2.351, 6.234, 22.807], [-3.906, 8.856, 22.541], [-0.348, 0.518, 22.487], [0.669, 5.736, 22.362], [-4.902, 2.762, 23.028]]}, "structure_relaxed_in_r2scan": {"lattice_angstrom": [[4.007, 5.667, 0.0], [-8.015, 5.667, 0.0], [-0.053, -4.265, 42.36]], "species": ["Zn", "Zn", "Zn", "Y", "Y", "Zn", "Y", "Y", "Zn", "Zn", "Zn", "Zn", "Zn", "Se", "Y", "Se", "Y", "Y", "Y", "Se", "Se", "Se", "Se", "Se", "Zn", "Se", "Zn", "Zn", "Zn", "Zn", "Zn", "Se", "Se", "Se", "Se", "Se", "Se", "Zn", "Zn", "Zn", "Se", "Se", "Se", "Zn", "Zn", "Zn", "Se", "Se", "Se", "Zn", "Zn", "Zn", "Se", "Se", "Se", "Zn", "Zn", "Zn", "Se", "Se", "Se", "Zn", "Zn", "Zn", "Se", "Se", "Se", "Zn", "Zn", "Zn", "Se", "Se", "Se", "Zn", "Zn", "Zn", "Se", "Se", "Se", "Zn", "Zn", "Zn", "Zn", "Zn", "Zn", "Se", "Se", "Se", "Se", "Se", "Se", "Y", "Y", "Y", "Se", "Y", "Y", "Zn", "Zn", "Zn", "Zn", "Zn", "Y", "Zn", "Y", "Zn", "Y", "Zn", "Y", "Zn", "Y", "Zn", "Y", "Zn", "Y", "Zn", "Y", "Zn", "Y", "Zn", "Y", "Zn", "Y", "Zn", "Y", "Zn"], "cartesian_positions_angstrom": [[-4.719, 3.614, -17.626], [1.289, 3.633, -17.682], [2.88, 5.885, -17.706], [-3.773, 8.925, -17.405], [-0.091, 6.119, -17.316], [-3.302, 5.893, -17.367], [-1.591, 3.018, -16.665], [-6.424, 6.531, -16.563], [-1.626, 7.964, -15.656], [-4.57, 4.696, -15.108], [-2.117, 5.406, -15.032], [-3.926, 7.239, -14.844], [-3.072, 9.824, -14.726], [0.75, 7.21, -14.754], [1.888, 4.45, -14.556], [0.281, 2.078, -14.315], [-5.919, 6.176, -12.762], [-1.84, 3.126, -12.8], [-1.745, 7.645, -12.643], [-4.001, 9.875, -12.251], [-0.095, 5.146, -12.256], [-4.183, 4.168, -11.758], [2.094, 7.206, -10.16], [-6.034, 7.098, -10.068], [-4.039, 11.287, -10.13], [-2.089, 7.048, -9.882], [0.061, 5.807, -9.94], [-4.074, 5.643, -9.785], [-1.938, 2.804, -8.075], [-6.016, 8.505, -8.028], [-2.061, 8.536, -7.987], [-4.04, 9.948, -8.045], [0.029, 4.278, -8.022], [-4.002, 4.16, -7.899], [-2.004, 7.084, -6.011], [-6.011, 7.084, -6.011], [-2.004, 1.417, -6.011], [-4.007, 5.667, -6.011], [-8.014, 5.667, -6.011], [0.0, 5.667, -6.011], [-4.007, 4.25, -4.007], [-4.007, 9.918, -4.007], [0.0, 4.25, -4.007], [-2.004, 8.501, -4.007], [-6.011, 8.501, -4.007], [-2.004, 2.834, -4.007], [-2.004, 7.084, -2.004], [-6.011, 7.084, -2.004], [-2.004, 1.417, -2.004], [-4.007, 5.667, -2.004], [-8.014, 5.667, -2.004], [0.0, 5.667, -2.004], [-4.007, 4.25, 0.0], [-4.007, 9.918, 0.0], [0.0, 4.25, 0.0], [-2.004, 8.501, 0.0], [-6.011, 8.501, 0.0], [-2.004, 2.834, 0.0], [-2.004, 7.084, 2.004], [-6.011, 7.084, 2.004], [-2.004, 1.417, 2.004], [-4.007, 5.667, 2.004], [-8.014, 5.667, 2.004], [0.0, 5.667, 2.004], [-4.007, 4.25, 4.007], [-4.007, 9.918, 4.007], [0.0, 4.25, 4.007], [-2.004, 8.501, 4.007], [-6.011, 8.501, 4.007], [-2.004, 2.834, 4.007], [-2.004, 7.084, 6.011], [-6.011, 7.084, 6.011], [-2.004, 1.417, 6.011], [-4.007, 5.667, 6.011], [-8.014, 5.667, 6.011], [0.0, 5.667, 6.011], [-4.007, 4.216, 7.969], [-4.007, 9.859, 7.96], [0.001, 4.227, 7.995], [-1.999, 2.814, 8.035], [-1.994, 8.456, 8.058], [-6.022, 8.447, 8.063], [-3.996, 11.27, 9.884], [-4.005, 5.557, 9.951], [-0.006, 5.601, 9.973], [1.973, 7.121, 10.062], [-1.98, 7.13, 10.116], [-6.02, 7.132, 10.098], [-4.006, 4.57, 12.156], [-3.976, 10.249, 12.138], [0.13, 4.596, 12.207], [-3.834, 7.457, 12.435], [-0.258, 1.816, 12.352], [-0.099, 7.466, 12.687], [-6.099, 7.293, 13.974], [-1.97, 4.612, 14.185], [2.227, 4.488, 14.383], [-2.636, 9.78, 14.484], [-2.128, 1.734, 14.768], [-2.226, 7.306, 14.837], [-0.306, 8.85, 15.472], [0.159, 2.598, 15.516], [-5.668, 6.369, 16.606], [3.27, 6.058, 16.838], [0.147, 6.332, 17.01], [-2.77, 5.938, 17.058], [-3.254, 8.957, 17.119], [1.623, 3.63, 17.401], [-1.566, 3.256, 17.534], [-4.416, 3.79, 17.796], [0.618, 2.134, 19.931], [-0.111, 5.028, 19.637], [-3.042, 5.128, 19.936], [-4.551, 7.515, 19.397], [2.94, 4.898, 19.693], [-2.558, 1.755, 19.802], [-1.379, 7.958, 20.117], [-6.081, 5.107, 19.301], [-5.41, 5.77, 22.102], [1.26, 2.923, 22.755], [-1.807, 3.264, 22.312], [-2.349, 6.276, 22.824], [-3.845, 8.92, 22.513], [-0.31, 0.565, 22.425], [0.703, 5.845, 22.412], [-4.836, 2.768, 22.997]]}}], "notes_on_the_results": {"notes": ["at electron barriers under 0.22 eV the Fermi level is inside r²SCAN's own conduction band, whose electrons may hold the barrier up", "in its cell the two crystals have mixed, so the interface isn't abrupt: the barrier there is that of the mixed layer found, and not of the contact's own crystal and face, and the interface energy includes the heat of that reaction, as far as this thin cell and short search let it go", "the search could add or remove atoms at the chemical potentials given, as if from a reservoir, and the interface energy includes what that gained; had the two crystals been their only source, with pure elements left over, the same cells would give −0.77 J/m², or less if those elements reacted in turn", "the calculated gap is 0.2 to 0.4 eV narrower than the measured one"]}, "run_times": ["structure search with the learned potential PET-MAD (126 atoms): 472 s on 16 vCPUs (AMD EPYC).", "r²SCAN relaxation in our DFT code (126 atoms): 118 s on 16 vCPUs (AMD EPYC).", "r²SCAN single point in our DFT code (126 atoms): 1,535 s on 16 vCPUs (AMD EPYC)."]}